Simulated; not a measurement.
{"formula": "SrYSi4N7", "space_group": "P6_3mc", "property": "effective masses", "method": {"name": "r²SCAN without spin–orbit coupling or phonons, as the bare bands' conductivity masses, averaged over each edge's carriers at 300 K", "program": "The DFT code and BoltzTraP2 26.3.1", "known_error": "In our tests against HSE06 with spin–orbit coupling, r²SCAN's mean masses were 8% off for the electrons of 12 semiconductors and 13% off for the holes of nine, which were mostly too light."}, "notes": ["A carrier's mass is the harmonic mean over directions.", "The distance to the next band is the least at one k-point, among the states within 0.1 eV of the edge.", "The remaining notes are on the crystal's structure and ground state.", "The gap in r²SCAN is typically 20 to 30% too narrow, by our tests."], "structure": {"cell": {"a": 6.017, "c": 9.811}, "sites": [["Sr", "2b", "1/3", "2/3", 0], ["Y", "2b", "1/3", "2/3", 0.3697], ["Si", "2a", 0, 0, 0.4464], ["Si", "6c", 0.1738, 0.8262, 0.6792], ["N", "2a", 0, 0, 0.2557], ["N", "6c", 0.1527, 0.8473, 0.5066], ["N", "6c", 0.4882, 0.5118, 0.7311]], "relaxed_in": "r²SCAN", "starting_structure": "a calculated one from the Materials Project"}, "values": {"electron_mass_mₑ": 0.49, "electron_masses_by_direction_mₑ": {"in the ab plane": 0.44, "along c": 0.61}, "electron_density_of_states_mass_mₑ": 0.48, "effective_density_of_conduction_states_at_300_K_per_cm3": 8.2e+18, "conduction_bottom_at": "Γ", "distance_to_the_next_conduction_band_eV": 0.18, "hole_mass_mₑ": 1.9, "hole_masses_by_direction_mₑ": {"in the ab plane": 5.8, "along c": 0.82}, "hole_density_of_states_mass_mₑ": 5.0, "effective_density_of_valence_states_at_300_K_per_cm3": 2.8e+20, "valence_top_at": "M", "distance_to_the_next_valence_band_eV": 0.33}, "ground_state": {"method": "r²SCAN", "program": "dft", "energy_above_hull_meV_per_atom": 0, "magnetic_order": "none"}, "run_times": {"this_property": ["r²SCAN single point with band energies, 5 runs (26 atoms, 48 k-points): from 5 s (bands at 24 k-points) to 57 s (bands at 320 k-points) on 16 vCPUs, summing to 3.4 min.", "BoltzTraP2, band interpolation and Boltzmann transport (26 atoms, 5 bands, 338 irreducible k-points): 5 s on 4 vCPUs (Intel Xeon).", "Together these used 55 vCPU-minutes."]}}